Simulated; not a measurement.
{"formula": "VPt6Sn", "space_group": "P4/mmm", "property": "orbital make-up of the electronic states", "method": {"name": "r²SCAN, with Löwdin's projections of the states", "program": "our DFT code", "known_error": "In our tests on 61 crystals, our DFT code and VASP agreed within 0.05 eV on a centre and 1 point on a share nine times in ten, but another choice of orbitals often changes a share by 10 to 60% of itself, and typically moves a centre by 0.1 eV, or by 0.3 for an early metal's d and 0.7 for a metal's p."}, "notes": ["Our DFT code projects the states on free atoms' orbitals, made orthogonal by Löwdin's method, and our own script averages over energy, so counts and shares are approximate.", "A shell's centre is the mean energy of the middle 80% of its filled states, over all its element's atoms, and its marks are the means around their 10% and 90% points. Its count includes its share of the bonds, so a formally empty shell has one too.", "Energies are from the Fermi level, and states are counted down to −12 eV, or −17 for V 3d, Sn 5s and Sn 5p. A shell may have gaps between its marks, so its centre is a mean and needn't be a level. Weight in a distant band can pull a mark far out, and the centre too.", "Densities of states are of both spins, and are converged to about 5%, except beside narrow peaks and in dips. Those at the Fermi level are averaged over about 0.1 eV, so beside a steep edge they take in its tail.", "The rest of the states lies in shells that aren't named, such as most elements' outer s, or in no orbital, as between the atoms. Most metals' empty p shells aren't projected on, so their neighbours' counts and shares take in part of that weight.", "These states are calculated without spin–orbit coupling, which would split Pt 5d and Sn 5p.", "The remaining notes are on the crystal's structure and ground state.", "r²SCAN can give a metal moments that are too large, or that the real one lacks, and can choose the wrong order."], "caution": "The crystal's structure or ground state is in some doubt; see the notes after the results.", "values": {"filled_shells": {"V 3d": {"electrons_per_atom": 3.7, "centre_eV": -2.51, "lower_mark_eV": -5.8, "upper_mark_eV": -0.5}, "Pt 5d": {"electrons_per_atom": 9.0, "centre_eV": -3.75, "lower_mark_eV": -6.2, "upper_mark_eV": -1.3}, "Sn 5s": {"electrons_per_atom": 1.4, "centre_eV": -8.45, "lower_mark_eV": -11.0, "upper_mark_eV": -1.7}, "Sn 5p": {"electrons_per_atom": 2.6, "centre_eV": -5.44, "lower_mark_eV": -8.0, "upper_mark_eV": -1.8}}, "states_at_the_fermi_level_per_eV_per_atom": 0.5, "mean_states_per_eV_per_atom_in_ranges_from_the_fermi_level": {"−1.5 to 0 eV": 0.66, "−0.3 to 0 eV": 0.53, "0 to 0.3 eV": 0.6, "0 to 1.5 eV": 0.71}, "shares_at_the_fermi_level_percent": {"Pt 5d": 74, "V 3d": 20, "Sn 5p": 3, "the rest": 3}, "states_at_the_fermi_level_per_eV_per_atom_of_its_element": {"V 3d": 0.8, "Pt 5d": 0.49, "Sn 5s": 0.014, "Sn 5p": 0.14}}, "structure": {"cell": {"a": 3.953, "c": 7.97}, "sites": [["V", "1a", 0, 0, 0], ["Pt", "1c", 0.5, 0.5, 0], ["Pt", "1d", 0.5, 0.5, 0.5], ["Pt", "4i", 0, 0.5, 0.238], ["Sn", "1b", 0, 0, 0.5]], "relaxed_in": "r²SCAN", "starting_structure": "a calculated one from the Alexandria database"}, "ground_state": {"method": "r²SCAN", "program": "our DFT code", "energy_above_hull_meV_per_atom": 3, "magnetic_order": "antiferromagnetic", "kind_of_order_is_decided_in_this_method": false}, "notes_on_the_results": {"notes": ["Within 1.5 eV of the Fermi level the density of states, per eV and atom and averaged over about 0.1 eV, is highest (1.09) at the lower end of that range. Within 1.5 eV of the Fermi level it is lowest (0.47) at −1.00 eV.", "The remaining notes are on the crystal's structure and ground state.", "The magnetic order is undecided, since the lowest states are too close to rank with confidence."]}, "run_times": {"this_property": ["Our DFT code, r²SCAN single point with density of states (16 atoms, 243 k-points, 1,445-point k-mesh for the density of states, spin-polarised): 52 s on 16 vCPUs (AMD EPYC)."]}}